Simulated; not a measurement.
{"step": "AlH(CH3)F* → AlH(CH3)* + F*", "face": "RuAl(100)", "about": "Part of a network of reactions for the thermal atomic layer deposition of RuAl on itself. The slab was cut from the crystal at rev-vdW-DF2's lattice (a = 2.993 Å), and is 8.8 Å thick, with its lowest 57% of atoms held and Al outermost. In rev-vdW-DF2 it had the lowest surface energy of 8 endings of 5 low-index faces that aren't polar, each in its smallest cell, at chemical potentials midway between those of the film's equilibria with its two neighbouring solids. In rev-vdW-DF2's tests of this slab with Cl, CO and an adatom, a finer k-mesh than the energies' moved an energy of adsorption by up to 0.02 eV (0.9%), a wider cell (where the site was the same) by 0.02 eV (0.9%), and more held layers by 0.02 eV (1.2%), where the percentages are of those energies' mean size.", "method": "Plane-wave PAW DFT in our DFT code. rev-vdW-DF2 made the structures and vibrations, from starts that learned potentials proposed, and r²SCAN+rVV10, optB88-vdW and RPBE are single points on those structures. optB88-vdW is close kin to rev-vdW-DF2, so their agreement shows little, and RPBE has no dispersion, so it binds large fragments too weakly. A star marks what is adsorbed. Each fragment is alone in its cell on a clean face, where a film that grows is crowded and rough. Energies are electronic, with no zero-point energy unless they say so. The slab is Al48Ru36, with its lowest 48 atoms held, in a cell of 1.07 nm² by 25 Å, with a dipole correction. Its k-mesh is 2×2 shifted for structures and 3×3 for energies, which are extrapolated from a Gaussian smearing of 0.2 eV. Each energy had a search for lower electronic states. rev-vdW-DF2's also tested for a magnet, and the other methods have spin only where it found one. Wavenumbers are with the slab held still, so by the reduced mass the stretch of a bond to one of its atoms is too low, by up to about half where that atom is much the lighter. Reactants and products are each at their lowest found, and apart, from runs that aren't among those timed here. Free molecules and solids were relaxed in rev-vdW-DF2 too, in cells and meshes of their own, and each method has one cutoff for them and the slab. Atoms count as bonded within 1.22 times the sum of their covalent radii plus 0.1 Å, and hollows of different stacking aren't told apart.", "search": "The learned potential PET-MAD began 18 scans and 40 guesses with the bonds half made, and refined the lowest, which it also tried at 24 other places. Another learned potential climbed from 32 copies of the lowest tops. DFT tried 1 of the lowest paths, and a lower one may exist. Moves between sites and conformers are taken to be faster than the step. One calculator jumped between all these structures, which is the likely cause of any warning on its trajectory's energy.", "known_errors": ["Against 15 barriers of small molecules on Ru, Rh, Ir and NiAl, derived from measurements (three are those of functionals that match molecular beams, one of them RPBE), the mean absolute error was 0.41 eV (46% of the mean size) in rev-vdW-DF2, 0.50 (55%) in r²SCAN+rVV10, 0.35 (39%) in optB88-vdW and 0.16 (18%) in RPBE. On average rev-vdW-DF2 put the 7 from the gas 0.56 eV (77%) too low, the 5 splittings on the surface 0.29 eV (31%) too low and the 3 recombinations 0.28 eV (22%) too high. In rev-vdW-DF2, 29 differences between them of over 0.2 eV (0.87 on average) were 58% off, and 86% had the right sign. So rev-vdW-DF2 missed our pass mark (0.2 eV and 25%, with differences under 50% off and 85% right in sign). RPBE met it. Trends between faces are barely tested. No measured case had a halogen, a precursor or a large ligand, or was on Mo or a silicide.", "In all 26 whole reactions that were checked against tabulated enthalpies (of metal halides, carbonyls and RuO₄), all four methods put the way from the gaseous precursor to the film too far uphill, by a mean 1.6 to 1.9 eV a molecule (47% to 57% of the mean size). Their spread doesn't show this error, and how it's shared among the steps is unknown.", "A random 162 steps were searched again on PET-MAD alone, about three times as hard and from another seed. In rev-vdW-DF2 its top was over 0.1 eV lower (about 14% of a typical barrier) in 24, and that much higher in 11. Only 10 of the lower ones were converged saddles that lead to the products, and those were at most 0.5 eV lower.", "As a test of the program alone, VASP made r²SCAN+rVV10 single points on the same structures for 1099 steps of smaller fragments without spin. Its barriers differed from our DFT code's by a mean 0.004 eV (0.6% of their mean size), and by at most 0.03."], "outcome": "The top is a saddle that was converged on DFT's forces, with a negative curvature along its mode. DFT relaxations from its two sides gave the structures before and after it. Those could stop at 0.05 eV/Å, so either may be a shelf and no true minimum.", "top_above_the_reactants_eV": {"rev-vdW-DF2": 1.05, "r²SCAN+rVV10": 1.26, "optB88-vdW": 1.02, "RPBE": 0.97, "range": "0.29 eV, 27% of their mean size (0.24 eV without RPBE)"}, "top_above_the_free_molecule_eV": {"rev-vdW-DF2": -1.3, "r²SCAN+rVV10": -1.38, "optB88-vdW": -1.35, "RPBE": -0.81, "range": "0.57 eV, 47% of their mean size (0.08 eV without RPBE)", "signs": "agree"}, "reaction_energy_eV": {"rev-vdW-DF2": 0.79, "r²SCAN+rVV10": 0.98, "optB88-vdW": 0.77, "RPBE": 0.64, "range": "0.34 eV, 43% of their mean size (0.21 eV without RPBE)", "signs": "agree"}, "rates": {"about": "By transition-state theory, at kT/h over the highest in free energy of the top and the two sides, with no tunnelling, diffusion or count of equivalent paths. Where two fragments meet, a constant is per site, and is to be multiplied by both coverages. The adsorbate's atoms vibrate harmonically on a rigid slab, with imaginary modes and those under 50 cm⁻¹ raised to that, which understates the entropy of what is loosely bound.", "°C": [200, 300, 400], "forward": {"rev-vdW-DF2_zero_point_change_to_the_top_eV": -0.04, "rev-vdW-DF2_prefactor_over_the_top_at_300_°C_per_s": "1.3e+13", "log10_rate_constant_per_s": {"rev-vdW-DF2": [2.3, 4.2, 5.6], "r²SCAN+rVV10": [0.1, 2.4, 4.0], "optB88-vdW": [2.5, 4.4, 5.8], "RPBE": [3.2, 4.9, 6.2], "range": [3.1, 2.5, 2.2], "range_without_RPBE": [2.4, 2.0, 1.8]}}, "backward": {"rev-vdW-DF2_zero_point_change_to_the_top_eV": -0.01, "rev-vdW-DF2_prefactor_over_the_top_at_300_°C_per_s": "2.1e+12", "log10_rate_constant_per_s": {"rev-vdW-DF2": [9.6, 10.1, 10.5], "r²SCAN+rVV10": [9.5, 10.0, 10.3], "optB88-vdW": [9.7, 10.1, 10.5], "RPBE": [8.9, 9.5, 9.9], "range": [0.8, 0.6, 0.6], "range_without_RPBE": [0.2, 0.1, 0.2]}}, "from_the_gas": {"about": "Of an ideal gas that is trapped at every collision, and then either leaves or takes this step, on 15 sites a nm².", "collisions_per_site_and_s_at_10_Pa": [10000.0, 9300.0, 8600.0], "log10_chance_per_collision": {"rev-vdW-DF2": [0.0, 0.0, 0.0], "r²SCAN+rVV10": [0.0, 0.0, 0.0], "optB88-vdW": [0.0, 0.0, 0.0], "RPBE": [0.0, 0.0, -0.1], "range": [0.0, 0.0, 0.1], "range_without_RPBE": [0.0, 0.0, 0.0]}}}, "in_rev-vdW-DF2": {"apart": {"AlH(CH3)F*": "Al to 4 Al and 1 Ru; F to 1 Al; H to 1 Al", "AlH(CH3)*": "Al to 4 Al and 1 Ru; H to 1 Al", "F*": "F to 1 Al"}, "along_the_path": {"before": {"eV_against_the_top_on_the_structures_mesh": -1.06, "parting_Al1–F6_Å": 1.84, "bonded": "Al to 4 Al and 1 Ru; F to 1 Al; H to 1 Al"}, "top": {"eV_against_the_top_on_the_structures_mesh": 0.0, "parting_Al1–F6_Å": 3.26, "bonded": "Al to 4 Al and 1 Ru; F to 2 Al; H to 1 Al"}, "after": {"eV_against_the_top_on_the_structures_mesh": -0.01, "parting_Al1–F6_Å": 3.48, "bonded": "Al to 4 Al and 1 Ru; F to 2 Al; H to 1 Al"}}, "at_the_top": {"bonds_to_the_slab_Å": {"Al1–Ru(s)": [2.47], "Al1–Al(s)": [2.56, 2.77, 2.87, 3.03], "F6–Al(s)": [1.85, 2.19], "H7–Al(s)": [1.78]}, "own_bonds_Å": {"Al1–C2": 1.97, "C2–H3": 1.1, "C2–H4": 1.1, "C2–H5": 1.1, "Al1–H7": 1.77}, "bader_charge_e": -0.63, "bader_charges_e": {"Al1": 1.89, "C2": -0.72, "H3": -0.01, "H4": 0.01, "H5": 0.01, "F6": -0.95, "H7": -0.86}, "work_function_eV": {"clean": 3.36, "with_it": 3.72}, "d_band_centre_of_the_bonded_atoms_when_clean_eV": -1.24, "largest_move_of_a_slab_atom_Å": 0.51, "wavenumbers_cm-1": "96i 64 80 101 156 169 227 243 385 577 619 635 642 1167 1204 1293 1394 1397 2930 3001 3014", "structure_Å": "Al1 0.00 0.00 1.69; C2 0.27 -0.77 3.48; H3 0.17 -1.87 3.48; H4 1.29 -0.52 3.83; H5 -0.44 -0.37 4.22; F6 3.00 1.26 1.61; H7 -0.27 1.73 1.92; Ru(s) 0.16 -0.23 -0.76; Al(s) -2.11 -0.71 0.05; Al(s) -0.29 2.04 0.17; Al(s) 2.41 0.28 0.16; Al(s) 0.57 -2.48 0.05; Al(s) 3.80 2.58 0.06"}}, "notes": ["No barrier was sought between the gas and its adsorbed state."], "run_times": ["a search for a fragment's poses with the learned potential PET-MAD (91 atoms): 564 s on 16 vCPUs (Intel Xeon).", "a search for a step's saddles with the learned potential PET-MAD (91 atoms): 912 s on 16 vCPUs (AMD EPYC).", "rev-vdW-DF2 search for a saddle and its ends in our DFT code, with the learned potential PET-MAD choosing the steps (91 atoms): 454 s on 16 vCPUs (Intel Xeon).", "rev-vdW-DF2 relaxation of a slab in our DFT code (84 atoms): 28 s on 16 vCPUs (AMD EPYC).", "rev-vdW-DF2 single point on a slab in our DFT code, with a search for lower electronic states, 3 runs (84 to 91 atoms): 19 to 344 s each on 16 vCPUs (AMD EPYC, Intel Xeon).", "r²SCAN+rVV10 single point on a slab in our DFT code, with a search for lower electronic states, 2 runs (84 to 91 atoms): 89 to 203 s each on 16 vCPUs (AMD EPYC, Intel Xeon).", "optB88-vdW single point on a slab in our DFT code, with a search for lower electronic states, 2 runs (84 to 91 atoms): 42 s each on 16 vCPUs (AMD EPYC).", "RPBE single point on a slab in our DFT code, with a search for lower electronic states, 2 runs (84 to 91 atoms): 21 to 56 s each on 16 vCPUs (AMD EPYC, Intel Xeon).", "searches for saddles and their ends with a learned potential, and not DFT (91 atoms): 22 s on one shared H100.", "rev-vdW-DF2 force constants of an adsorbate by finite differences in our DFT code, 2 runs (91 atoms): 741 to 1,000 s each on 16 vCPUs (Intel Xeon)."]}